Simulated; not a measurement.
{"formula": "Ca2PdAu3", "space_group": "Pmm2", "property": "electric field gradients and quadrupole couplings", "method": {"name": "r²SCAN", "program": "our DFT code", "known_error": "These runs use's own PAW data, which differ from the ground state's."}, "notes": ["The gradients are for atoms at rest. Vzz is the tensor's principal value of largest size. A coupling is the size of eQVzz/h, for the isotope's tabulated quadrupole moment Q (Stone, IAEA, INDC(NDS)-0833, 2021). A site's number counts its element's sites in the structure's order.", "Spin–orbit coupling is left out, which can move the gradients at and beside Au. In our tests it moved some heavy elements' by next to nothing, and Bi's in Bi₂Se₃ by over half."], "caution": "Some of these results are doubtful; see the notes after them.", "values": {"sites": {"Ca1": {"Vzz_1e21_V_per_m2": 0.11, "asymmetry": 0.96, "isotope": "43Ca", "quadrupole_coupling_size_MHz": 0.112, "highest_NQR_line_MHz": 0.022}, "Ca2": {"Vzz_1e21_V_per_m2": -0.37, "asymmetry": 0.9, "isotope": "43Ca", "quadrupole_coupling_size_MHz": 0.365, "highest_NQR_line_MHz": 0.071}, "Pd": {"Vzz_1e21_V_per_m2": 3.21, "asymmetry": 0.05, "isotope": "105Pd", "quadrupole_coupling_size_MHz": 51.3, "highest_NQR_line_MHz": 15.4}, "Au1": {"Vzz_1e21_V_per_m2": 22.1, "asymmetry": 0.16, "Vzz_axis": "along a", "isotope": "197Au", "quadrupole_coupling_size_MHz": 292, "highest_NQR_line_MHz": 147}, "Au2": {"Vzz_1e21_V_per_m2": 23.4, "asymmetry": 0.01, "Vzz_axis": "along a", "isotope": "197Au", "quadrupole_coupling_size_MHz": 309, "highest_NQR_line_MHz": 155}, "Au3": {"Vzz_1e21_V_per_m2": 23.0, "asymmetry": 0.11, "Vzz_axis": "along a", "isotope": "197Au", "quadrupole_coupling_size_MHz": 304, "highest_NQR_line_MHz": 152}}}, "structure": {"cell": {"a": 3.561, "b": 4.61, "c": 8.079}, "sites": [["Ca", "1a", 0, 0, 0], ["Ca", "1b", 0, 0.5, 0.4856], ["Pd", "1c", 0.5, 0, 0.3245], ["Au", "1c", 0.5, 0, 0.6517], ["Au", "1d", 0.5, 0.5, 0.162], ["Au", "1d", 0.5, 0.5, 0.8272]], "relaxed_in": "r²SCAN", "starting_structure": "a calculated one from the Alexandria database"}, "ground_state": {"method": "r²SCAN", "program": "our DFT code", "energy_above_hull_meV_per_atom": 55, "magnetic_order": "none"}, "notes_on_the_results": {"notes": ["By Löwdin's projections in our DFT code, Au1's d orbitals hold 9.75 electrons, and dxy + dx²−y² − (dxz + dyz)/2 − dz² is −0.04, with z along the axis of Vzz; Au2's d orbitals hold 9.73 electrons, and dxy + dx²−y² − (dxz + dyz)/2 − dz² is −0.04, with z along the axis of Vzz; Au3's d orbitals hold 9.75 electrons, and dxy + dx²−y² − (dxz + dyz)/2 − dz² is −0.04, with z along the axis of Vzz. These counts move charge from anions to cations, so they compare only between sites with like neighbours, and to about 0.03 electron. A positive imbalance makes Vzz more positive, but uneven p orbitals, which aren't counted, often outweigh it.", "The gradient at Pd is what is left of large parts that cancel. In our repeats of gradients over 0.3 × 10²¹ V/m² that passed our other checks, our DFT code's and VASP's sizes differed by over a quarter at 3 of 36 sites of Pd.", "The gradient at Au1, Au2 and Au3 is less sure than the known error says. Those of linear gold(I) were 11 to 38% too small, and those of square-planar gold(III) up to 1.9 mm/s off, most of all where the measured one is near zero.", "At Ca1, Ca2 and Pd, a coarser mesh of k-points may change the gradient by up to a quarter, or by 0.04 × 10²¹ V/m² where it is small.", "Where the asymmetry is near 1, Vzz's sign and axis say little."]}, "run_times": {"this_property": ["Our DFT code, r²SCAN single point with electric field gradients (6 atoms, 2,912 k-points): 3.1 min on 4 vCPUs (Intel Xeon).", "Our DFT code, r²SCAN single point with electric field gradients on a coarser k-mesh as a check (6 atoms, 1,404 k-points): 40 s on 4 vCPUs (Intel Xeon).", "Our DFT code, r²SCAN single point (6 atoms, 640 k-points): 45 s on 4 vCPUs (AMD EPYC).", "Together these used 18 vCPU-minutes."]}}